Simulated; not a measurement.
{"formula": "MnCu6Ga", "space_group": "P-6m2", "property": "magnetic moments under pressure", "method": {"name": "r²SCAN, from cells of slightly less and more volume with the shape and atoms relaxed, at 0 K", "program": "dft", "known_error": "In our tests of r²SCAN on three strongly magnetic metals, the net moment's fall with pressure was within 12% of the measured one in two of them, but three times too small in YFe₂, and in 29 crystals whose d ln m/d ln V was 1 or more, another meta-GGA found no magnetic order in half, and typically differed by a factor of two in the rest."}, "notes": ["The remaining notes are on the crystal's structure and ground state.", "r²SCAN can give a metal moments that are too large, or that the real one lacks, and can choose the wrong order."], "caution": "The crystal's structure or ground state is in some doubt; see the notes after the results.", "values": {"log_moment_slope_with_log_volume": 0.36, "hydrostatic_bulk_modulus_GPa": 143}, "structure": {"cell": {"a": 5.166, "c": 4.234}, "sites": [["Mn", "1a", 0, 0, 0], ["Cu", "3j", 0.5019, 0.4981, 0], ["Cu", "3k", 0.8311, 0.1689, 0.5], ["Ga", "1d", "1/3", "2/3", 0.5]], "relaxed_in": "r²SCAN", "starting_structure": "a calculated one from the Alexandria database"}, "ground_state": {"method": "r²SCAN", "program": "dft", "energy_above_hull_meV_per_atom": 48, "magnetic_order": "antiferromagnetic"}, "notes_on_the_results": {"notes": ["With 2% less and more volume (steps of 0.02 in ln V), and the shape and atoms relaxed, in the same magnetic order, the pressure changes by +3.00 and −2.71 GPa, which is a bulk modulus of 143 GPa. Each 1% of volume changes a by 0.33% and c by 0.34%.", "The integral of the spin density's size, which is 0.58 μB per atom, changes by −0.74% when squeezed and by +0.71% when stretched, so d ln m/d ln V is 0.36.", "The remaining notes are on the crystal's structure and ground state.", "A non-collinear magnetic order, of which none was calculated, is likely to be lower.", "In its magnetic order, a distortion strains the crystal by up to 0.4% and shifts atoms by up to 0.01 Å, which is averaged out in the structure that is given."]}, "run_times": {"this_property": ["r²SCAN relaxation in a fixed cell, 8 runs (16 atoms, 500 k-points, spin-polarised): from 58 s (2 steps) to 1.7 min (3 steps) on 16 vCPUs (AMD EPYC), summing to 11 min."]}}